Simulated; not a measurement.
{"formula": "Tl2Ca2RuO6", "space_group": "C2/m", "property": "relaxed structure and formation energy", "method": {"name": "r²SCAN", "program": "our DFT code", "known_error": "On oxides and halides in our tests, it missed measured formation enthalpies by 0.07 eV per atom and volumes by 1% on average. Its competing phases and elements may have used any of our builds. Put on one zero, their energies agreed within 0.13 meV per atom in nine of ten, but about one magnetic run in fifty ended in another state."}, "notes": ["A learned potential took the relaxation's first steps, and DFT finished it. No distortion of lower symmetry was looked for, except any that an order of spins or orbitals brings, so the crystal may be unstable against one.", "The values with spin–orbit coupling rest on a further run, with no atom moved and the spins started along c. All the others leave it out. In our tests on six compounds, our DFT code and VASP differed by 0.01 eV per atom on average in the coupling's effect on the formation energy.", "The hull is built from a list of measured and predicted phases of these elements, in the same method. Most of those were relaxed by a learned potential and then loosely by DFT, which in a few left the potential's cell as it was.", "In our tests the cohesive energies of 22 transition metals missed by 0.4 eV per atom on average, and a compound carries its elements' errors in proportion.", "Without spin–orbit coupling, which lowers free atoms of Tl, Pb, Bi and Po, the cohesive energy is too high.", "The states at the Fermi level are averaged over about 0.1 eV.", "A label such as O1 counts that element's sites, in the structure's order.", "The formation energy is relative to hcp Tl, fcc Ca, hcp Ru and O₂ molecules.", "Our list of phases has no other structure of this formula, so none was compared.", "Without a U, r²SCAN can turn an insulating oxide or halide with moments into a metal.", "The magnetic orders were compared without spin–orbit coupling, which is strong on Ru, and can change which is lowest.", "r²SCAN can give a metal moments that are too large, or that the real one lacks, and can choose the wrong order."], "values": {"formation_energy_eV_per_atom": -1.735, "energy_above_hull_meV_per_atom": 105, "cohesive_energy_eV_per_atom": 4.61, "band_gap_eV": 0.0, "states_at_fermi_level_per_eV_per_atom": 0.15, "unenhanced_sommerfeld_coefficient_mJ_per_K2_per_mol_of_atoms": 0.35, "density_g_per_cm3": 6.55, "volume_Å3_per_atom": 15.81, "magnetic_order": "ferromagnetic", "kind_of_order_is_decided_in_this_method": true, "net_moment_μB_per_formula_unit": 2.0, "formation_energy_with_spin_orbit_eV_per_atom": -1.71, "band_gap_with_spin_orbit_eV": 0.0, "states_at_fermi_level_with_spin_orbit_per_eV_per_atom": 0.15, "dimensions_of_bonding": 3, "is_polar": false, "nearest_neighbours_Å": {"Ru–O": 1.95, "Ca–O": 2.32, "Tl–O": 2.55}, "neighbours": {"Tl": "6 O (2 at 2.55, 2 at 2.61 and 2 at 3.05 Å)", "Ca": "6 O (2 at 2.32, 2 at 2.34 and 2 at 2.39 Å) [CaO₆ octahedron, angles 70 to 102°]", "Ru": "6 O (4 at 1.95 and 2 at 1.97 Å) [RuO₆ octahedron, angles 87 to 93°]", "O1": "1 Ru at 1.97 Å, 2 Ca at 2.39 Å and 2 Tl at 2.61 Å", "O2": "1 Ru at 1.95 Å, 2 Ca at 2.32 and 2.34 Å and 2 Tl at 2.55 and 3.05 Å"}, "shortest_distances_of_other_pairs_Å": {"Ca–Ca": 3.23, "Tl–Tl": 3.27, "Ca–Ru": 3.3, "Tl–Ru": 3.55, "Tl–Ca": 3.58}, "lowest_mixture_of_other_formulas": [{"formula": "Ca4Ru2O9", "space_group": "P2_1/c", "share_of_atoms": 0.682, "formation_energy_eV_per_atom": -2.36, "structure_is_by_analogy": true}, {"formula": "Tl4O3", "space_group": "P2_1/m", "share_of_atoms": 0.318, "formation_energy_eV_per_atom": -0.727, "structure_is_from": "the Materials Project"}], "energy_above_that_mixture_meV_per_atom": 105}, "structure": {"cell": {"a": 5.748, "b": 9.906, "c": 6.294, "beta": 103.92}, "sites": [["Tl", "4g", 0, 0.165, 0], ["Ca", "4h", 0, 0.337, 0.5], ["Ru", "2c", 0, 0, 0.5], ["O", "4i", 0.2216, 0, 0.306], ["O", "8j", 0.188, 0.1428, 0.673]], "relaxed_in": "r²SCAN", "before_relaxation": {"source": "a calculated one from the Alexandria database", "space_group": "C2/m", "cell": {"a": 5.809, "b": 10.019, "c": 6.413, "beta": 103.85}, "sites": [["Tl", "4g", 0, 0.164, 0], ["Ca", "4h", 0, 0.3366, 0.5], ["Ru", "2c", 0, 0, 0.5], ["O", "4i", 0.2236, 0, 0.3088], ["O", "8j", 0.1885, 0.1436, 0.6722]]}}, "notes_on_the_results": {"notes": ["Through its 6 O, Tl shares edges with 3 Tl, 4 Ca and 2 Ru, and corners with 4 Ca and 2 Ru. Through its 6 O, Ca shares edges with 4 Tl, 3 Ca and 3 Ru, and corners with 4 Tl. Through its 6 O, Ru shares edges with 4 Tl and 6 Ca, and corners with 4 Tl.", "It has no gap, as the valence and conduction bands overlap, by at least 0.28 eV.", "With spin–orbit coupling it has no gap, as the valence and conduction bands, of both spins together, overlap by at least 0.23 eV. Without it there is none, as they overlap by at least 0.26 eV. The two overlaps come from different k-points, so a change in them needn't all be the coupling's."]}, "run_times": {"relaxation_and_ground_state": ["The learned potential PET-MAD, first guess at the structure, which DFT may not use (11 atoms): 14 s on 4 vCPUs (AMD EPYC).", "Our DFT code, r²SCAN single point, 2 runs (11 atoms): 13 s (60 k-points, spin-polarised) and 21 s (180 k-points, light settings) on 4 vCPUs (Intel Xeon).", "Our DFT code, r²SCAN single point, 16 runs (spin-polarised): from 6 s (11 atoms, 160 k-points, light settings) to 3.6 min (44 atoms, 160 k-points) on 16 vCPUs (Intel Xeon), summing to 9.1 min.", "Our DFT code, r²SCAN relaxation, 2 runs (spin-polarised, 5 steps): 24 s (11 atoms, 240 k-points) and 54 s (22 atoms, 120 k-points) on 16 vCPUs (Intel Xeon).", "Our DFT code, r²SCAN single point with band energies, 4 runs (11 atoms, 640 k-points, spin-polarised): from 28 s (bands at 52 k-points) to 43 s (bands at 25 k-points) on 16 vCPUs (Intel Xeon), summing to 2.4 min.", "Our DFT code, r²SCAN single point with density of states (11 atoms, 5×5×5 k-mesh, 10×10×10 k-mesh for the density of states, spin-polarised): 17 s on 16 vCPUs (Intel Xeon).", "Our DFT code, r²SCAN+SOC single point with density of states (11 atoms, 5×5×5 k-mesh, 10×10×10 k-mesh for the density of states): 1.9 min on 16 vCPUs (Intel Xeon).", "Our DFT code, r²SCAN+SOC single point with band energies (11 atoms, 5×5×5 k-mesh, bands at 17 k-points): 34 s on 16 vCPUs (Intel Xeon).", "Together these used 4.2 vCPU-hours."]}}